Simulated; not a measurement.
{"formula": "ScGaAl2O6", "space_group": "C2/c", "property": "band gap", "method": {"name": "HSE06, without phonons or spin–orbit coupling, but for the values that name the coupling", "program": "dft"}, "notes": ["Coordinates of k are in the reciprocal axes of the conventional cell."], "structure": {"cell": {"a": 9.406, "b": 8.906, "c": 5.142, "beta": 99.63}, "sites": [["Sc", "4e", 0, 0.0984, 0.25], ["Ga", "4e", 0, 0.7178, 0.25], ["Al", "8f", 0.19, 0.4106, 0.2968], ["O", "8f", 0.1105, 0.2637, 0.0979], ["O", "8f", 0.1184, 0.0947, 0.6336], ["O", "8f", 0.1367, 0.4226, 0.6148]], "relaxed_in": "r²SCAN", "starting_structure": "a calculated one from the Alexandria database"}, "values": {"band_gap_eV": 5.64, "gap_type": "indirect", "valence_top_at": "zone-boundary point k = (1, 0, 0)", "conduction_bottom_at": "Γ", "least_direct_gap_eV": 5.79, "least_direct_gap_at": "Γ", "band_gap_with_spin_orbit_eV": 5.64}, "ground_state": {"method": "r²SCAN", "program": "dft", "energy_above_hull_meV_per_atom": 64, "band_gap_eV": 4.55, "magnetic_order": "none"}, "notes_on_the_results": {"notes": ["Spin–orbit coupling doesn't change the gap in r²SCAN on this structure, and so is taken not to change HSE06's."], "on_the_method": {"known_error": "In our tests on crystals other than halides to which it gave 4 to 6 eV, HSE06 missed 14 measured band gaps by 0.4 eV on average, nearly always too narrow, and 28 edges of absorption by as much, either way."}}, "run_times": {"this_property": ["HSE06 single point with band energies (20 atoms, 36 k-points, bands at 6 k-points): 28 s on 16 vCPUs (AMD EPYC).", "r²SCAN+SOC single point with band energies (20 atoms, 48 k-points, with a search for the band edges over many further k-points): 14 s on 16 vCPUs (AMD EPYC).", "Together these used 11 vCPU-minutes.", "Of these, the runs added for a study of the band edges with spin–orbit coupling (methods run: r²SCAN+SOC) used 3.7 vCPU-minutes.", "A calculation may also rest on runs that weren't added for it."]}}